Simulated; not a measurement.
{"formula": "K2LaCeS4", "space_group": "P2/m", "property": "electric field gradients and quadrupole couplings", "method": {"name": "r²SCAN+rVV10", "program": "dft", "known_error": "In our tests on 74 crystals, none a known magnet or with a U, 83 quadrupole couplings lay typically 10% from the measured ones, but small ones can be far off, and in four salts with nearly degenerate d orbitals Fe's Mössbauer splittings were mostly 1.6 to 3 times too large."}, "notes": ["The gradients are for atoms at rest. Vzz is the tensor's principal value of largest size. A coupling is the size of eQVzz/h, for the isotope's tabulated quadrupole moment Q (Stone, IAEA, INDC(NDS)-0833, 2021). A site's number counts its element's sites in the structure's order.", "Spin–orbit coupling is left out, which can move the gradients at and beside Ce. In our tests it moved some heavy elements' by next to nothing, and Bi's in Bi₂Se₃ by over half.", "The gradients are those of the magnetic state, whose order, uneven filling of the orbitals or slight distortion can give a site a gradient or an asymmetry that the structure's symmetry forbids. Where it makes a site's atoms differ, the largest is given. An NQR line leaves out the hyperfine field of that order, which would split it.", "The remaining notes are on the crystal's structure and ground state.", "r²SCAN leaves the 4f electron of trivalent Ce at the Fermi level, which can make an insulator a metal. A partly filled 4f shell has several states in r²SCAN, and a calculation can end in one that is up to 0.1 eV per atom above the lowest.", "r²SCAN+rVV10 can choose the wrong magnetic order, or give one to a crystal that really has none."], "caution": "The crystal's structure or ground state is in some doubt; see the notes after the results.", "values": {"sites": {"K1": {"Vzz_1e21_V_per_m2": -1.11, "asymmetry": 0.07, "isotope": "39K", "quadrupole_coupling_size_MHz": 1.62, "highest_NQR_line_MHz": 0.808}, "K2": {"Vzz_1e21_V_per_m2": -1.2, "asymmetry": 0.08, "isotope": "39K", "quadrupole_coupling_size_MHz": 1.75, "highest_NQR_line_MHz": 0.874}, "La": {"Vzz_1e21_V_per_m2": 5.98, "asymmetry": 0.07, "Vzz_axis": "at 56° to its shortest bond (to S)", "isotope": "139La", "quadrupole_coupling_size_MHz": 29.8, "highest_NQR_line_MHz": 6.38}, "Ce": {"Vzz_1e21_V_per_m2": null}, "S1": {"Vzz_1e21_V_per_m2": 0.46, "asymmetry": 0.62, "isotope": "33S", "quadrupole_coupling_size_MHz": 0.773, "highest_NQR_line_MHz": 0.41}, "S2": {"Vzz_1e21_V_per_m2": -0.36, "asymmetry": 0.64, "isotope": "33S", "quadrupole_coupling_size_MHz": 0.612, "highest_NQR_line_MHz": 0.326}}}, "structure": {"cell": {"a": 7.353, "b": 4.248, "c": 7.655, "beta": 108.7}, "sites": [["K", "1a", 0, 0, 0], ["K", "1e", 0.5, 0.5, 0], ["La", "1f", 0, 0.5, 0.5], ["Ce", "1g", 0.5, 0, 0.5], ["S", "2m", 0.2396, 0, 0.7116], ["S", "2n", 0.2655, 0.5, 0.2893]], "relaxed_in": "r²SCAN+rVV10", "starting_structure": "a calculated one from the Alexandria database"}, "ground_state": {"method": "r²SCAN+rVV10", "program": "dft", "energy_above_hull_meV_per_atom": 0, "magnetic_order": "ferromagnetic", "kind_of_order_is_decided_in_this_method": false}, "notes_on_the_results": {"notes": ["In 10²¹ V/m², Vzz comes out as +4.73 (asymmetry 0.01) at Ce. That isn't given as a value, since the f shell may be partly filled, and this calculation can't be relied on for which of its orbitals are filled.", "The remaining notes are on the crystal's structure and ground state.", "The magnetic order is undecided, since the lowest states are too close to rank with confidence.", "The gap depends on the order: in r²SCAN+rVV10 and on the same k-points, another state, with opposed spins and no net moment, has a gap that is 0.07 eV wider.", "Beside the open 4f shell of trivalent Ce, the gap in r²SCAN+rVV10 usually opens at the 4f levels, and one of this size was typically a third of HSE06's in our tests."]}, "run_times": {"this_property": ["r²SCAN+rVV10 single point with electric field gradients (8 atoms, 180 k-points, spin-polarised): 23 s on 16 vCPUs (AMD EPYC)."]}}